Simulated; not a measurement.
{"formula": "LaAuSb2", "space_group": "P4/nmm", "property": "relaxed structure and ground state", "method": {"name": "BLYP", "program": "dft", "in_general": "The crystal is relaxed with density functional theory in a plane-wave PAW code, using BLYP, a GGA functional, with spin. DFT starts from a learned potential's guess (PET-MAD or PET-OMat) where that lies near the starting structure, and from the starting structure too where the guess goes far. A few collinear magnetic orders are tried wherever a moment survives, and the relaxation keeps the starting symmetry unless such an order lowers it. All this is at 0 K, for perfectly ordered crystals, without zero-point energy, spin–orbit coupling, a Hubbard U or long-range dispersion forces."}, "values": {"volume_Å3_per_atom": 28.69, "density_g_per_cm3": 8.38, "formation_energy_eV_per_atom": -0.691, "band_gap_eV": 0.0, "magnetic_order": "none"}, "structure": {"origin_choice": 2, "cell": {"a": 4.578, "c": 10.951}, "sites": [["La", "2c", 0.25, 0.25, 0.2535], ["Au", "2a", 0.75, 0.25, 0], ["Sb", "2b", 0.75, 0.25, 0.5], ["Sb", "2c", 0.25, 0.25, 0.8292]], "relaxed_in": "BLYP", "starting_structure": "a measured one from the Crystallography Open Database", "before_relaxation": {"space_group": "P4/nmm", "origin_choice": 2, "cell": {"a": 4.436, "c": 10.432}, "sites": [["La", "2c", 0.25, 0.25, 0.2468], ["Au", "2a", 0.75, 0.25, 0], ["Sb", "2b", 0.75, 0.25, 0.5], ["Sb", "2c", 0.25, 0.25, 0.8306]]}}, "measured": ["Measured at an unlisted temperature: a = 4.436 Å and c = 10.432 Å (Journal of Alloys and Compounds 245, 5, 1996; COD 1510213). The relaxed volume is 11.8% larger. In the measured cell, the relaxed fractional coordinates put every atom within 0.07 Å of its measured place."], "notes_on_the_results": {"notes": ["Relaxed LaAuSb₂: space group P4/nmm, 8 atoms in the primitive cell, 28.69 Å³ per atom, 8.38 g/cm³", "Neighbours: La has 8 Sb (4 at 3.36 and 4 at 3.54 Å) and 4 Au at 3.60 Å [distorted cuboctahedron]. Au has 4 Sb at 2.96 Å, 4 Au at 3.24 Å and 4 La at 3.60 Å. Sb1 has 4 Sb at 3.24 Å and 4 La at 3.54 Å. Sb2 has 4 Au at 2.96 Å and 4 La at 3.36 Å.", "Formation energy: −0.691 eV per atom, from double hcp La (space group P6_3/mmc), fcc Au (space group Fm-3m) and rhombohedral Sb (space group R-3m).", "Magnetism: no moments. No lower state came from starting with parallel spins.", "Band gap (BLYP): none, so it is a metal. The density of states at the Fermi level, averaged over about 0.1 eV, is 0.33 per eV per atom."]}, "run_times": {"this_calculation": ["BLYP single point, 5 runs (8 atoms): from 5 s (75 k-points, spin-polarised) to 9 s (384 k-points) on 4 vCPUs (AMD EPYC), summing to 33 s.", "BLYP relaxation (8 atoms, 192 k-points, 6 steps): 31 s on 4 vCPUs (Intel Xeon).", "BLYP single point with band energies (8 atoms, 196 k-points, bands at 111 k-points): 12 s on 4 vCPUs (AMD EPYC).", "Together these used 5.1 vCPU-minutes."]}}